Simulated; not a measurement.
{"material": "amorphous Hf₇₉Ti₂₁ oxide", "nominal_atomic_percent": {"Hf": 26.33, "O": 66.67, "Ti": 7.0}, "how_its_cells_were_made": "The learned potential PET-MAD-S 1.6 cooled 6 melts of about 100 atoms (starting temperature 4100 to 4400 K) at 91 to 97 K/ps, with its pressure corrected to DFT's, to 45% of their starting temperature, and then to 300 K in a few ps. VASP, in r²SCAN+rVV10 without spin, then relaxed each glass's atoms and volume at 0 K. Springs kept the hot anions from pairing. So fast a quench leaves more disorder than a real glass has, and the composition may really crystallise or unmix.", "cell": "Number 5 of 6. One cell's values scatter about the glass's.", "atoms_in_the_cell": {"Hf": 26, "O": 66, "Ti": 7}, "structure": {"method": "A learned potential's quench, last relaxed in r²SCAN+rVV10 by our DFT code.", "cubic_cell_side_angstrom": 10.548, "positions_angstrom": {"Hf": [[4.76, 8.38, 3.39], [9.57, 8.31, 8.03], [5.65, 5.34, 3.96], [9.97, 9.16, 0.49], [7.46, 6.39, 10.54], [6.41, 4.28, 8.22], [1.12, 5.74, 7.3], [2.37, 0.38, 4.15], [2.25, 8.86, 6.97], [4.18, 6.43, 6.76], [10.43, 7.62, 3.85], [3.25, 3.3, 6.48], [5.11, 0.29, 6.16], [8.8, 5.32, 5.78], [5.19, 9.28, 9.29], [2.95, 0.11, 1.07], [8.14, 0.8, 8.23], [8.53, 4.33, 2.28], [7.64, 2.3, 5.21], [4.63, 2.04, 9.66], [9.84, 10.34, 5.44], [7.23, 1.29, 0.56], [0.95, 1.13, 9.13], [7.01, 8.04, 5.99], [7.77, 9.7, 3.04], [9.72, 4.04, 9.66]], "O": [[4.65, 0.52, 8.15], [7.32, 6.25, 4.81], [8.55, 0.74, 4.19], [0.82, 1.25, 5.21], [4.96, 0.31, 0.22], [7.41, 3.89, 6.54], [7.22, 10.31, 9.69], [0.73, 9.46, 4.11], [1.54, 4.05, 5.36], [5.74, 1.78, 4.63], [9.01, 0.28, 1.43], [9.28, 5.33, 0.72], [9.37, 1.48, 6.61], [5.75, 5.12, 10.09], [2.76, 1.47, 10.07], [9.3, 8.36, 2.25], [5.73, 8.99, 7.21], [9.87, 10.11, 9.05], [6.85, 1.17, 6.72], [3.18, 9.43, 2.75], [10.08, 4.4, 7.41], [1.03, 7.96, 0.56], [8.61, 2.8, 0.87], [4.44, 4.67, 5.47], [9.57, 2.09, 9.03], [6.83, 5.52, 1.79], [6.17, 9.54, 4.64], [6.16, 7.77, 10.04], [2.95, 5.05, 7.64], [4.68, 4.0, 2.71], [8.07, 5.05, 9.09], [6.33, 8.6, 2.25], [2.33, 7.01, 6.1], [10.26, 3.19, 2.76], [1.0, 7.47, 8.43], [8.95, 7.78, 9.92], [3.13, 6.08, 0.35], [1.54, 2.58, 7.58], [0.28, 9.0, 6.58], [3.39, 8.97, 10.5], [3.67, 3.72, 0.12], [0.94, 5.07, 9.49], [8.35, 9.61, 6.97], [7.12, 3.69, 3.68], [6.84, 2.29, 9.19], [1.45, 6.46, 3.48], [9.61, 5.59, 3.55], [5.76, 2.64, 0.94], [0.91, 0.07, 0.38], [4.62, 6.5, 2.6], [1.36, 1.1, 2.5], [3.79, 1.29, 2.71], [5.08, 7.21, 5.06], [8.37, 6.98, 7.12], [9.46, 3.5, 5.07], [1.88, 4.35, 2.15], [10.46, 6.46, 5.73], [5.95, 6.07, 7.5], [4.67, 3.18, 7.92], [3.43, 9.58, 5.46], [6.62, 0.79, 2.39], [3.45, 1.54, 5.57], [3.6, 7.89, 8.28], [8.7, 8.64, 4.67], [0.69, 2.86, 0.24], [1.92, 10.39, 8.1]], "Ti": [[0.2, 2.74, 6.22], [4.79, 5.08, 1.1], [5.34, 2.18, 2.82], [2.36, 7.51, 10.04], [0.9, 4.77, 3.62], [10.46, 1.79, 1.63], [2.03, 4.38, 0.36]]}}, "density": {"method": "The volume that VASP's r²SCAN+rVV10 gave after the learned potential's quench.", "known_error": "It was 4% from the measured density (root mean square) in 45 oxide glasses and dense films.", "g_per_cm3": 8.54}, "thermal_conductivity": {"method": "Calculated by the harmonic theory of Allen and Feldman, in r²SCAN+rVV10 without spin, by our plane-wave PAW DFT code. That relaxed the cell's atoms again at its volume, to 0.003 eV/Å, and found its force constants by perturbation theory, at 500 eV and Γ. They were interpolated to 4×4×4 wavevectors, with the long-ranged forces of the Born charges. A mode's diffusivity sums its couplings to the others by the heat flux, and we gave that sum's delta function a Gaussian's standard deviation of 1.2 meV, which is four spacings of the lower half of the modes. The modes have Bose–Einstein statistics, and the structure is frozen at every temperature. Anharmonicity, the long free paths of sound waves, any electrons' heat and a film's interfaces are left out.", "known_error": "It usually reads low, and it failed its check on films. For about 55 bulk oxide glasses at room temperature, it gave a median 0.8 of the measured value, and 0.65 to 1.1 for eight in ten. About a quarter of those were measured as diffusivities, which we multiplied by our own heat capacities. For 19 oxide and nitride films the median was 0.8 too, but that range was 0.5 to 1.6, and it predicted the changes between one laboratory's films no better than assuming none. In–Zn and In–Ga–Zn oxides read 0.45 to 0.75, and no oxide of Hf or Zr could be checked. Other temperatures are nearly unchecked, and the cold values can be much lower still, as Si₃N₄'s was at 100 K.", "at_300_k_w_per_m_k": 0.884, "along_x_y_and_z_at_300_k_w_per_m_k": [0.904, 0.895, 0.854], "by_temperature_w_per_m_k": {"100 K": 0.411, "150 K": 0.582, "200 K": 0.715, "250 K": 0.813, "300 K": 0.884, "400 K": 0.973, "500 K": 1.02, "600 K": 1.05}}, "dielectric_response": {"method": "Perturbation theory in r²SCAN+rVV10 by our DFT code, on a shifted 2×2×2 mesh, with the ions' part from the harmonic modes at Γ. One soft mode can dominate that part in a cell.", "known_error": "These weren't themselves checked against measurements. In 356 oxide cells both constants were a median 2% above those of a method in VASP, whose static constant erred by about 25% against measured oxides. That one was 1.6 to 1.8 times too high for five of nine films with much La or Zr, and only 0.4 to 0.6 of the four highest measured constants, those of Nb₂O₅, SrTa₂O₆, LaLuO₃ and a bismuth borate.", "electronic_dielectric_constant": 4.71, "static_dielectric_constant": 22.8, "mean_born_charges_e": {"Hf": 5.14, "O": -2.55, "Ti": 4.92}}, "run_times": ["r²SCAN+rVV10 relaxation, perturbation theory with a field and Allen–Feldman sums in our DFT code (99 atoms): 699 s on 16 vCPUs (AMD EPYC)."]}